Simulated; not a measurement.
{"formula": "V3Mo3Ge2", "space_group": "R32", "property": "orbital make-up of the electronic states", "method": {"name": "r²SCAN, with Löwdin's projections of the states", "program": "our DFT code", "known_error": "In our tests on 61 crystals, our DFT code and VASP agreed within 0.05 eV on a centre and 1 point on a share nine times in ten, but another choice of orbitals often changes a share by 10 to 60% of itself, and typically moves a centre by 0.1 eV, or by 0.3 for an early metal's d and 0.7 for a metal's p."}, "notes": ["Our DFT code projects the states on free atoms' orbitals, made orthogonal by Löwdin's method, and our own script averages over energy, so counts and shares are approximate.", "A shell's centre is the mean energy of the middle 80% of its filled states, over all its element's atoms, and its marks are the means around their 10% and 90% points. Its count includes its share of the bonds, so a formally empty shell has one too.", "Energies are from the Fermi level, and states are counted down to −17 eV. A shell may have gaps between its marks, so its centre is a mean and needn't be a level. Weight in a distant band can pull a mark far out, and the centre too.", "Densities of states are of both spins, and are converged to about 5%, except beside narrow peaks and in dips. Those at the Fermi level are averaged over about 0.1 eV, so beside a steep edge they take in its tail.", "The rest of the states lies in shells that aren't named, such as most elements' outer s, or in no orbital, as between the atoms. Most metals' empty p shells aren't projected on, so their neighbours' counts and shares take in part of that weight."], "values": {"filled_shells": {"V 3d": {"electrons_per_atom": 4.0, "centre_eV": -1.93, "lower_mark_eV": -4.3, "upper_mark_eV": -0.5}, "Mo 4d": {"electrons_per_atom": 5.4, "centre_eV": -2.61, "lower_mark_eV": -5.1, "upper_mark_eV": -0.8}, "Ge 4s": {"electrons_per_atom": 1.3, "centre_eV": -9.98, "lower_mark_eV": -10.6, "upper_mark_eV": -6.9}, "Ge 4p": {"electrons_per_atom": 3.0, "centre_eV": -4.04, "lower_mark_eV": -5.7, "upper_mark_eV": -1.5}}, "states_at_the_fermi_level_per_eV_per_atom": 0.39, "mean_states_per_eV_per_atom_in_ranges_from_the_fermi_level": {"−1.5 to 0 eV": 0.92, "−0.3 to 0 eV": 0.32, "0 to 0.3 eV": 0.46, "0 to 1.5 eV": 0.63}, "shares_at_the_fermi_level_percent": {"V 3d": 57, "Mo 4d": 36, "Ge 4p": 3, "the rest": 4}, "states_at_the_fermi_level_per_eV_per_atom_of_its_element": {"V 3d": 0.6, "Mo 4d": 0.37, "Ge 4s": 0.007, "Ge 4p": 0.052}}, "structure": {"cell": {"a": 6.833, "c": 8.354}, "sites": [["V", "9d", 0.2529, 0, 0], ["Mo", "9e", 0.7519, 0, 0.5], ["Ge", "6c", 0, 0, 0.2416]], "relaxed_in": "r²SCAN", "starting_structure": "a calculated one, made by putting other elements into a structure from the Materials Project or the Crystallography Open Database and relaxing it with the learned potential PET-OMat"}, "ground_state": {"method": "r²SCAN", "program": "our DFT code", "energy_above_hull_meV_per_atom": 0, "magnetic_order": "none"}, "notes_on_the_results": {"notes": ["Within 1.5 eV of the Fermi level the density of states, per eV and atom and averaged over about 0.1 eV, is highest (1.41) at −0.90 eV. It stays above half of that from −1.53 to −0.48 eV, which reaches beyond those 1.5 eV. Within 1.5 eV of the Fermi level it is lowest (0.30) at −0.20 eV."]}, "run_times": {"this_property": ["Our DFT code, r²SCAN single point with density of states (8 atoms, 8×8×8 k-mesh, 14×14×14 k-mesh for the density of states): 27 s on 16 vCPUs (AMD EPYC)."]}}